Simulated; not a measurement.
{"formula": "CsGaTiO4", "space_group": "Cm", "property": "spin–orbit splittings at the band edges", "method": {"name": "r²SCAN with spin–orbit coupling", "program": "dft", "known_error": "In our tests on 11 semiconductors with no atom heavier than tellurium, r²SCAN's split-off energies were typically 5% under the measured ones (in Carrier and Wei, arXiv:cond-mat/0403409), while its gaps are usually too narrow, and its spin splittings have had only one test against measurement (Sakano et al., arXiv:1205.3005)."}, "notes": ["The bands, and so the gap, were made self-consistent with spin–orbit coupling, with no atom moved.", "Coordinates of k are in the reciprocal axes of the conventional cell.", "The remaining notes are on the crystal's structure and ground state.", "In a wide-gap oxide of Ti, V, Nb, Ta, Mo or W, the gap in r²SCAN is typically 0 to 15% below the measured edge of absorption, by our tests."], "caution": "The crystal's structure or ground state is in some doubt; see the notes after the results.", "values": {"r²SCAN_gap_without_the_coupling_eV": 4.51, "r²SCAN_gap_with_the_coupling_eV": 4.51, "valence_top_at": "near k = (0.42, 0, −0.58)", "conduction_bottom_at": "near k = (0.92, 0.08, −0.5)", "valence_spin_splitting_meV": 3, "conduction_spin_splitting_meV": 2, "conduction_spin_splitting_coefficient_α_eV_Å": "under 0.05"}, "structure": {"cell": {"a": 11.415, "b": 9.436, "c": 5.694, "beta": 120.33}, "sites": [["Cs", "2a", 0, 0, 0], ["Cs", "2a", 0.4207, 0, 0.9087], ["Ga", "4b", 0.1251, 0.312, 0.6321], ["Ti", "4b", 0.293, 0.3073, 0.3043], ["O", "2a", 0.6005, 0, 0.6004], ["O", "2a", 0.7798, 0, 0.2951], ["O", "4b", 0.171, 0.2374, 0.3896], ["O", "4b", 0.2551, 0.2468, 0.9726], ["O", "4b", 0.4624, 0.2635, 0.5661]], "relaxed_in": "r²SCAN", "starting_structure": "a guess, made by putting other elements into another crystal's structure, and relaxing or resizing it with learned potentials"}, "ground_state": {"method": "r²SCAN", "program": "dft", "energy_above_hull_meV_per_atom": 0, "magnetic_order": "none"}, "notes_on_the_results": {"notes": ["Without the coupling, neither edge is a threefold level that lies clear of the other bands, so no split-off energy is given.", "Spins at the valence edge: the band's two branches lie 2.7 meV apart. The edge is a valley away from the k-points at which time reversal makes them meet, so it has no linear coefficient.", "Spins at the conduction edge: the band's two branches lie 1.7 meV apart. The edge lies 0.077 Å⁻¹ from the zone-boundary point k = (1, 0, −0.5), where time reversal makes them meet, and under 1 meV lower than the band there. Near that point they have no splitting that is linear in k, or one with a coefficient under 0.05 eV Å. The fit gives about 0.018, which is too small to be resolved here.", "The remaining notes are on the crystal's structure and ground state.", "The crystal's relaxation moved far from the starting structure."]}, "run_times": {"this_property": ["r²SCAN+SOC single point with band energies (14 atoms, 32 k-points, with a search for the band edges over many further k-points): 50 s on 16 vCPUs (Intel Xeon)."]}}